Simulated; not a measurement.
{"conductor": "Ta (bcc)", "boundary": "Σ49 (9-14)[11-2] symmetric tilt boundary", "disorientation_deg": 43.6, "series": ["The resistance of grain boundaries in Ta (bcc): symmetric tilt about [11-2]", "The resistance of the Σ49 (9-14)[11-2] symmetric tilt boundary in cubic conductors"], "method": "Landauer transmission at zero bias between two semi-infinite perfect crystals, from plane-wave PAW DFT in our DFT code, in r²SCAN, PBEsol, LAK (the meta-GGA of Lebeda, Aschebrock and Kümmel) and PBEsol+SOC (with spin–orbit coupling), all on one structure. The junction's potential comes from a slab of 330 atoms, with about 15 Å or more of each crystal, k-points that span 38 Å or more, a Gaussian smearing of 0.1 eV and no search for lower electronic states. Each crystal's potential comes from a bulk run of its own. The plane waves fade out smoothly around 330 eV in r²SCAN, 300 eV in PBEsol, 570 eV in LAK and 300 eV in PBEsol+SOC. The conductance per area, G, is averaged over the electrons' energies at 300 K, with the atoms at rest, and is summed over 133 inequivalent k-points in r²SCAN, which the program refined. With G₁ and G₂ the perfect crystals' ballistic conductances, the specific resistance is 1/G − (1/G₁ + 1/G₂)/2, a formula that takes the arriving electrons' directions to be randomised. 1 fΩ m² is 10⁻¹⁵ Ω m². In r²SCAN, PBEsol, LAK and PBEsol+SOC we left out the program's second self-consistent run, at 300 K and on refined k-points.", "structure_found_by": "The clean boundary is flat, ordered and at 0 K. 2,443 trials on interatomic potentials, ranked by the learned potential PET-MAD, proposed its forms. r²SCAN relaxed the best in a periodic bicrystal, whose boundaries are about 13 Å apart, and this is the lowest that ended soundly, or the simplest that ties with it. It was then set between two perfect crystals at r²SCAN's lattice, which were held at the offset of that bicrystal's grains, and r²SCAN relaxed the 25 Å between them again, in a slab with about 7 Å or more of each.", "tests": "On 15 ordered grain boundaries in 11 conductors, 25 Å of each crystal in the slab changed the resistance by at most 0.5%. Relaxing a region about 10 Å thicker around each of those boundaries changed its resistance by at most 2%. As a second code, SIESTA with TBtrans repeated 200 of our smaller ordered boundaries in PBEsol, on the same structures and by the same formula. Of those, 95 had a guest, and 183 were drawn at random. It gave no result on 2 more. Our DFT code's whole resistance differed from SIESTA's by a median 1.3%, and by at most 20%.", "lab_check": "This method missed its lab check. As a share of what measured polycrystals show for each boundary crossed, which is itself uncertain by up to twofold, the median resistance of clean coincidence boundaries was about 90% in Al, 20% in Cu and 20% in Ni. Against less certain measurements it was about 50% in Au and 80% in Mo. Aluminium's coherent twin resisted 9 times as much as in its one measurement, in each of two programs. Earlier studies by this method missed too, as real boundaries in bulk metals resisted more than the calculated ones.", "doubts": ["Some of these results are doubtful; see the notes after them."], "results": {"r²SCAN": {"specific_resistance_fOhm_m2": 1.56, "conductance_per_fOhm_m2": 0.468, "perfect_crystal's_ballistic_conductance_per_fOhm_m2": 1.74, "percent_of_channels_reflected": 73.2, "program's_estimate_of_the_k_sum's_error_in_the_conductance_percent": 0.7}, "PBEsol": {"specific_resistance_fOhm_m2": 1.43, "conductance_per_fOhm_m2": 0.5035, "perfect_crystal's_ballistic_conductance_per_fOhm_m2": 1.79, "percent_of_channels_reflected": 71.9, "program's_estimate_of_the_k_sum's_error_in_the_conductance_percent": 0.7}, "LAK": {"specific_resistance_fOhm_m2": 1.77, "conductance_per_fOhm_m2": 0.4217, "perfect_crystal's_ballistic_conductance_per_fOhm_m2": 1.66, "percent_of_channels_reflected": 74.7, "program's_estimate_of_the_k_sum's_error_in_the_conductance_percent": 0.5}, "PBEsol+SOC": {"specific_resistance_fOhm_m2": 1.44, "conductance_per_fOhm_m2": 0.499, "perfect_crystal's_ballistic_conductance_per_fOhm_m2": 1.78, "percent_of_channels_reflected": 72.0, "program's_estimate_of_the_k_sum's_error_in_the_conductance_percent": 0.7}}, "range_across_methods_as_percent_of_their_mean": 22.1, "resistivity_that_one_such_boundary_across_a_line_every_10_nm_would_add_uOhm_cm": {"r²SCAN": 15.6, "PBEsol": 14.3, "LAK": 17.7, "PBEsol+SOC": 14.4}, "copper_calculated_likewise": {"boundary": "Σ5 (210)[001] symmetric tilt boundary", "specific_resistance_fOhm_m2": {"r²SCAN": 0.142, "PBEsol": 0.14, "LAK": 0.146}, "this_boundary's_over_that": {"r²SCAN": 11, "PBEsol": 10, "LAK": 12}}, "the_boundary": {"about": "In r²SCAN, for the clean boundary in the periodic bicrystal. A bond joins atoms within 3.99 Å. An atom is disturbed if its neighbours lie, as a root mean square, over a tenth of the shortest bond from their places in either grain. The grains are distorted even in their middles, so the bicrystal's two boundaries interact. ", "lattice_constants_A": [3.305, 3.305, 3.305], "energy_J_m2": 1.377, "excess_volume_A3_per_A2": 0.17, "repeat's_area_A2": 108.1, "the_boundary's_plane_is": "a glide plane", "disturbed_atoms_per_nm2": 49.9, "net_bonds_missing_per_nm2": 7.4, "shortest_distances_A": {"bicrystal": {"Ta–Ta": 2.57}, "bulk": {"Ta–Ta": 2.86}}}, "its_electrons": {"method": "r²SCAN", "percent_reflected_at_0.15_eV_below_the_Fermi_level_at_it_and_0.15_eV_above": [73, 73, 73]}, "structure": {"repeat_in_the_plane_A": [[13.4919, 6.6781, 0.0], [-2.6984, 6.6781, 0.0]], "lower_crystal": {"fills_the_heights_below_A": 0.587, "vectors_A": [[-2.6984, 6.6781, 0.0], [-8.0951, 0.0, 0.0], [-1.3492, -2.9983, 0.3338]], "atoms_A": [["Ta", 2.698, 6.508, 6.429]]}, "atoms_between_A": [["Ta", -1.348, 4.05, 0.756], ["Ta", 6.742, 4.055, 0.758], ["Ta", 10.795, 7.737, 1.081], ["Ta", 2.702, 7.743, 1.081], ["Ta", 9.434, 4.74, 1.423], ["Ta", 1.357, 4.74, 1.411], ["Ta", 5.391, 8.418, 1.77], ["Ta", 0.001, 1.731, 1.756], ["Ta", 4.055, 5.426, 2.091], ["Ta", 9.439, 12.09, 2.087], ["Ta", 2.707, 2.421, 2.422], ["Ta", 8.086, 9.102, 2.426], ["Ta", -1.341, 6.101, 2.749], ["Ta", 6.742, 6.1, 2.778], ["Ta", 10.792, 9.764, 3.092], ["Ta", 5.404, 3.111, 3.104], ["Ta", 9.43, 6.777, 3.415], ["Ta", 1.371, 6.782, 3.421], ["Ta", 5.389, 10.465, 3.791], ["Ta", 0.011, 3.779, 3.723], ["Ta", 4.061, 7.48, 4.109], ["Ta", 12.142, 7.45, 4.096], ["Ta", 2.731, 4.472, 4.425], ["Ta", 8.084, 11.13, 4.429], ["Ta", 1.363, 1.451, 4.745], ["Ta", 6.737, 8.15, 4.785], ["Ta", 10.783, 11.805, 5.069], ["Ta", 5.408, 5.167, 5.124], ["Ta", 9.433, 8.818, 5.425], ["Ta", 4.075, 2.167, 5.439], ["Ta", 8.096, 5.846, 5.813], ["Ta", 0.02, 5.814, 5.712], ["Ta", 4.067, 9.552, 6.145], ["Ta", 12.138, 9.478, 6.072], ["Ta", 2.734, 6.513, 6.414], ["Ta", 10.785, 6.496, 6.397], ["Ta", 1.363, 3.496, 6.694], ["Ta", 6.764, 10.171, 6.798], ["Ta", -0.011, 0.426, 7.064], ["Ta", 5.432, 7.23, 7.182], ["Ta", 9.467, 10.878, 7.446], ["Ta", 4.048, 4.223, 7.503], ["Ta", -0.002, 7.885, 7.688], ["Ta", 8.089, 7.919, 7.794], ["Ta", -1.319, 4.809, 7.997], ["Ta", 6.725, 4.943, 8.207], ["Ta", 10.781, 8.463, 8.439], ["Ta", 2.749, 8.553, 8.383], ["Ta", 9.447, 5.641, 8.646], ["Ta", 1.352, 5.497, 8.669], ["Ta", -0.034, 2.562, 8.908], ["Ta", 5.41, 9.416, 9.295], ["Ta", 4.005, 6.323, 9.464], ["Ta", 8.178, 9.939, 9.723], ["Ta", -1.373, 6.831, 9.844], ["Ta", 11.947, 6.087, 10.049], ["Ta", 2.359, 3.122, 10.219], ["Ta", 6.782, 6.907, 10.259], ["Ta", 5.032, 3.967, 10.296], ["Ta", 10.987, 10.419, 10.373], ["Ta", 1.362, 7.575, 10.482], ["Ta", 0.013, 4.688, 11.131], ["Ta", 9.701, 8.026, 11.196], ["Ta", 9.435, 5.181, 11.249], ["Ta", 3.792, 8.326, 11.414], ["Ta", -0.445, 1.72, 11.491], ["Ta", 2.597, 5.414, 11.869], ["Ta", 6.986, 4.354, 12.045], ["Ta", 6.62, 8.974, 12.081], ["Ta", 11.113, 12.422, 12.31], ["Ta", -0.312, 7.675, 12.441], ["Ta", 9.015, 10.618, 12.468], ["Ta", 5.028, 6.372, 12.919], ["Ta", 4.379, 3.297, 13.097], ["Ta", 7.994, 6.753, 13.115], ["Ta", 1.248, 3.414, 13.27], ["Ta", 11.125, 6.636, 13.288], ["Ta", 11.774, 9.711, 13.466], ["Ta", 2.269, 7.279, 13.917], ["Ta", 6.433, 11.014, 13.943], ["Ta", 4.367, 9.083, 14.075], ["Ta", -0.126, 5.635, 14.303], ["Ta", 0.24, 1.015, 14.34], ["Ta", 9.343, 8.753, 14.515], ["Ta", 6.301, 5.059, 14.894], ["Ta", 10.538, 11.665, 14.97], ["Ta", 2.689, 1.842, 15.136], ["Ta", 2.955, 4.687, 15.188], ["Ta", 6.759, 8.027, 15.253], ["Ta", 8.108, 10.914, 15.903], ["Ta", 4.241, 7.08, 16.012], ["Ta", 11.778, 7.306, 16.088], ["Ta", 0.036, 3.568, 16.125], ["Ta", 9.105, 6.461, 16.166], ["Ta", 5.201, 2.748, 16.336], ["Ta", 5.373, 10.17, 16.54], ["Ta", 1.432, 6.6, 16.662], ["Ta", 10.751, 9.663, 16.921], ["Ta", -1.336, 6.077, 17.09], ["Ta", 6.712, 5.901, 17.476], ["Ta", 8.098, 8.836, 17.716], ["Ta", 2.701, 2.302, 17.738], ["Ta", 9.495, 11.892, 18.001], ["Ta", 4.035, 5.124, 17.946], ["Ta", -0.021, 1.604, 18.177], ["Ta", 5.427, 8.148, 18.388], ["Ta", 1.343, 4.58, 18.59], ["Ta", 6.744, 11.224, 18.697], ["Ta", 10.794, 7.562, 18.881], ["Ta", 2.721, 7.539, 18.939], ["Ta", -1.314, 3.891, 19.202], ["Ta", 6.735, 3.765, 19.32], ["Ta", 0.018, 6.832, 19.587], ["Ta", 8.109, 6.836, 19.69], ["Ta", 9.48, 9.852, 19.971], ["Ta", 4.039, 3.157, 19.987], ["Ta", 10.812, 12.891, 20.24], ["Ta", 5.392, 6.139, 20.312], ["Ta", 1.35, 2.507, 20.572], ["Ta", 6.766, 9.153, 20.672], ["Ta", 2.687, 5.479, 20.96], ["Ta", 10.821, 5.506, 20.945], ["Ta", 4.037, 8.466, 21.316], ["Ta", 12.154, 8.506, 21.261], ["Ta", 8.109, 4.79, 21.64], ["Ta", -0.009, 4.811, 21.6], ["Ta", 9.477, 7.811, 21.959], ["Ta", 1.338, 7.79, 21.956], ["Ta", 10.806, 10.819, 22.276], ["Ta", 5.396, 4.111, 22.288], ["Ta", -1.357, 7.126, 22.594], ["Ta", 6.757, 7.118, 22.662], ["Ta", 2.684, 3.438, 22.97], ["Ta", 8.117, 10.121, 22.964], ["Ta", 4.046, 6.425, 23.292], ["Ta", 12.15, 6.45, 23.281], ["Ta", 5.405, 9.44, 23.636], ["Ta", -0.003, 2.761, 23.606], ["Ta", 9.453, 5.76, 23.963], ["Ta", 1.34, 5.763, 23.958], ["Ta", 10.801, 8.765, 24.294], ["Ta", 2.693, 8.751, 24.297], ["Ta", -1.355, 5.079, 24.615], ["Ta", 6.747, 5.07, 24.629], ["Ta", 2.688, 1.4, 24.962], ["Ta", 8.103, 8.079, 24.974], ["Ta", 4.049, 4.398, 25.304], ["Ta", 9.448, 11.082, 25.303], ["Ta", 5.398, 7.389, 25.628], ["Ta", -0.004, 0.716, 25.627]], "upper_crystal": {"fills_the_heights_above_A": 25.798, "vectors_A": [[2.6984, -6.6781, 0.0], [8.0951, 0.0, 0.0], [1.3492, 2.9983, 0.3338]], "atoms_A": [["Ta", 8.095, 6.848, 19.622]]}}, "notes_on_the_results": {"doubts": ["Its disturbed atoms lie in separate layers, or spread over more than 9 Å, so it may include a fault beside the named boundary, and its values are those of the whole.", "The bicrystal in which it was searched was distorted even in its grains' middles, so thicker grains may have another form."]}, "run_times": ["r²SCAN relaxation between two leads, in our DFT code (234 atoms): 643 s on 32 vCPUs (Intel Xeon).", "r²SCAN transmission in our DFT code (330 atoms): 501 s on one H100.", "PBEsol transmission in our DFT code (330 atoms): 443 s on one H100.", "LAK transmission in our DFT code (330 atoms): 2,072 s on one H100.", "PBEsol+SOC transmission in our DFT code (330 atoms): 3,679 s on one H100."]}